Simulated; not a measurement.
{"subject": "A step of wet etching: the Zr–O bond of Zr(OH)₃–OZr(OH)₃, attacked in water by H₂O₂, keeping its O–O bond, with 3 further water molecules", "context": "The cluster is a free molecule that stands for one site of ZrO₂, with no lattice to hold it. A metal starts with at most four neighbours here, fewer than it has in many solids, and so may react far more easily than its film. Its levels include its uptake of water, which is taken to be fast, so they aren't like for like with a nonmetal's. It can take up only the case's own few waters, which it shares with any second metal, so it may still have too few. The etchant is met in peroxide baths. Clusters and etchants are crossed systematically, so this needn't be a workable etch, and one step's rate isn't a film's etch rate.", "cluster_smiles": "[OH][Zr]([OH])([OH])[O:2][Zr:1]([OH])([OH])[OH]", "etchant_smiles": "[OH:3]O", "numbered_atoms": "1 is the centre, 2 leaves it, and 3 or an atom like it attacks. Protons on N, O, S and halogens are free to move, so the names are of the starting forms.", "total_charge": 0, "method": {"search": "A learned potential (OrbMol-v2), with a correction for the solvent that we fitted to DFT, searched at random for the complexes, intermediates and saddles, with protons passing directly or by way of the other molecules. It kept only paths on which the named etchant breaks the named bond, though a water may bind the centre too, and which leave the cluster's other bonds whole. So an attack by another of the molecules, on another bond or on a capping group may be faster. It also left out structures with a further bridge to a metal, which can be much lower. Most of that search ran on a quicker network that we taught to copy the potential, which then refined the lowest. A second search tried more of the waters on each metal, and other ways of sharing them and their protons, at the minima and saddles of the likelier paths, and a third did so again at those that then seemed to decide the barrier. DFT converged those that seemed clearly lower, and ωB97M-V chose among them. B3LYP-D4 binds each of a metal's ligands about 10 kJ/mol more weakly than ωB97M-V. That, and its liking for H₃O⁺, were then allowed for in choosing those forms, the paths and the side wells. All structures are closed shells, so no path by way of radicals, or of the solid's own electrons and holes, was searched.", "structures_and_vibrations": "B3LYP-D4 in PySCF, in a C-PCM continuum of water with SMD's radii (but at least 2 Å for metals), then converged the lowest candidates, followed each saddle downhill to both its ends by relaxations in short steps, and gave the vibrations, by differences of its forces. Its basis is def2-SVP on H to F, and def2-TZVP on heavier atoms without the main groups' f functions, with diffuse functions on N, chalcogens and halogens. Every structure, vibration and energy here is from DFT or beyond. ", "energies": "Final energies are single points by PySCF, in the def2-TZVPD basis with density fitting, in SMD's continuum of water at 25 °C, with SMD18's radii for Br and I and at least 2 Å for each metal. Elements past Kr have def2's scalar-relativistic core potentials, and there is no other relativity, no spin–orbit coupling and no counterpoise correction. The second continuum is C-PCM, with 1.2 times the van der Waals radii (1.32 Å for H, and at least 2.4 Å for metals) and no surface tensions. The values in a vacuum are on the same structures. There most ions with two or more negative charges don't bind their last electrons, which only the basis holds in. CCSD(T) is a composite estimate of its basis limit in a vacuum, with ωB97M-V's solvation energy added: Hartree–Fock in quadruple zeta, MP2's correlation extrapolated from triple and quadruple zeta (both by PySCF), and Psi4's DLPNO-CCSD(T) less its local MP2 in triple zeta, with its normal cut-offs, but for a tight one on pairs and looser ones on triples. The bases are jun-cc-pV(n+d)Z for H, B to F and Al to Cl, cc-pwCVnZ for the d block, and aug-cc-pwCVnZ less its highest diffuse shell for the heavier p block, with core potentials from Cu on. The d block's outer cores and the heavier p block's d shells are correlated, and other cores are frozen. On 14 small reactions of ours, the local approximation was 0.014 eV (0.6% of their mean size) from canonical CCSD(T) on average, and at most 0.04 eV (3%), and bound every complex a little too weakly.", "charges_and_bond_orders": "Charges, Wiberg's bond orders (both in intrinsic atomic orbitals) and frontier levels are ωB97M-V's in SMD. Atoms are numbered by their lines in that point's own structure, and angles are in degrees.", "free_energies": "A free energy adds to each method's energy the zero-point and thermal terms of a rigid rotor and harmonic oscillator, with Grimme's free-rotor entropy for soft modes, at 1 mol/L. Each state is the lowest arrangement that was found for it, with no symmetry number or entropy of conformers, so values are for one bond. Changes of conformer and of hydrogen bonds, the moves of protons away from an intermediate's centre or within the reactants' and products' complexes, and a metal's uptake of water are all taken to be fast.", "barriers_and_rates": "The barrier is the largest rise in free energy along the path, from the separate reactants, their complex, or any intermediate that is reached before that rise's top. B3LYP-D4, with estimated thermal terms, judges which minima off the path are so reached. But where such a minimum seemed deep enough to raise the barrier, and its way in lay within about 30 kJ/mol of that top, ωB97M-V at 25 °C settles it for all methods. Every method's barrier is along the path that is lowest by ωB97M-V, which needn't be its own lowest. Rates are Eyring's, with no tunnelling or recrossing. The continuum is that of pure water at 25 °C at every temperature, which is a rough stand-in for a hot or concentrated bath, and its own entropy is counted in the energy. Bringing molecules together costs a gas's entropy here, so a barrier from the separate reactants probably grows too fast with temperature, by roughly 15 kJ/mol in 100 K, and these rates give no reliable activation energy."}, "known_errors": "These calculations missed their check against measurements, in every method. On 31 measured rates of molecules in water, ωB97M-V's barriers are 13 kJ/mol (17%) off on average, which is over a hundredfold in rate. It orders 49 of 53 clearly different pairs of molecules' rates rightly, but its differences are about as far off as the measured ones are large. Against 19 etch rates of Si, Ge and their compounds, each taken as one site's barrier, it's 27 kJ/mol (30%) off, and orders only 16 of 21 clear pairs rightly, so it doesn't predict selectivities. Its 22 activation energies are 30 kJ/mol (51%) too low on average. No molecule tested an oxidation, fluoride's attack on Si, or any bond of Si or Ge but Si–O, and nothing tested HfO₂, ZrO₂, a low-k film or any III–V compound but AlN. For metals, ωB97M-V's barriers are 15 kJ/mol (29%) too low on average for eight exchanges on dissolved Al and Ga. Against nine etch rates of metals' oxides they are 44 (54%) too low, and order only 8 of 14 clear pairs rightly. In our own tests, three new searches in place of the one, with an earlier and less thorough way of following them up, moved 102 barriers by 4 kJ/mol (6%) on average, 13 of them by over 10, and by at most 26. Converging and vibrating the structures again in a triple-zeta basis on every atom moved 21 smaller cases' barriers by 1.2 kJ/mol (1.4%) on average, and by at most 4. The forces leave out the grid's response. Adding it, on a finer grid, moved 34 structures' free energies by 0.3 kJ/mol on average (0.4% of a typical barrier), and by at most 3.", "separate_reactants": {"about": "The zero of every level is the cluster alone at 1 mol/L, and the etchant together with its waters at 1 mol/L, each in the continuum. Its metal has taken up no more water there, so the other levels include any that it then binds.", "cluster": {"centre": "Zr6", "centre's_charge": 1.84, "centre's_neighbours": [{"atoms": "Zr6–O5", "group": "O(Zr), which leaves", "length_ang": 1.965, "bond_order": 0.93, "charge": -0.84, "hydrogen_bonds_accepted": 0}, {"atoms": "Zr6–O7", "group": "OH", "length_ang": 2.01, "bond_order": 0.8, "charge": -0.86, "hydrogen_bonds_accepted": 1, "angle_from_the_leaving_atom": 103}, {"atoms": "Zr6–O8", "group": "OH", "length_ang": 1.994, "bond_order": 0.86, "charge": -0.87, "hydrogen_bonds_accepted": 0, "angle_from_the_leaving_atom": 111}, {"atoms": "Zr6–O9", "group": "OH", "length_ang": 1.986, "bond_order": 0.89, "charge": -0.86, "hydrogen_bonds_accepted": 0, "angle_from_the_leaving_atom": 114}], "highest_filled_eV": -10.892, "lowest_empty_eV": 0.507}, "etchant_with_its_waters": {"molecules": "H₂O₂ + 3 H₂O", "highest_filled_eV": -10.452}}, "mechanism": "binding first: the metal takes a new group, beside its waters or in place of one, and the bond breaks afterwards", "lowest_path_found": [{"point": "the reactants' complex", "molecules": "Zr₂H₁₂O₁₀ + H₂O₂", "free_energy_at_25_C_kJ_per_mol": {"ωB97M-V": -66.2, "PBE0-D3(BJ)": -45.3, "r²SCAN-D4": -64.1, "LC-ωPBE-D3(BJ)": -62.7, "ωB97M-V in C-PCM": -106.4}, "energy_without_thermal_terms_by_ωB97M-V_kJ_per_mol": -136.5, "centre": "Zr6", "centre's_charge": 1.79, "centre's_neighbours": [{"atoms": "Zr6–O5", "group": "OH(Zr), which leaves", "length_ang": 2.176, "bond_order": 0.45, "charge": -0.82, "hydrogen_bonds_accepted": 0}, {"atoms": "Zr6–O7", "group": "OH", "length_ang": 2.02, "bond_order": 0.75, "charge": -0.84, "hydrogen_bonds_accepted": 1, "angle_from_the_leaving_atom": 92}, {"atoms": "Zr6–O8", "group": "OH", "length_ang": 2.065, "bond_order": 0.68, "charge": -0.87, "hydrogen_bonds_accepted": 1, "angle_from_the_leaving_atom": 79}, {"atoms": "Zr6–O9", "group": "OH", "length_ang": 1.967, "bond_order": 0.97, "charge": -0.81, "hydrogen_bonds_accepted": 0, "angle_from_the_leaving_atom": 166}, {"atoms": "Zr6–O12", "group": "OH", "length_ang": 2.069, "bond_order": 0.66, "charge": -0.86, "hydrogen_bonds_accepted": 1, "angle_from_the_leaving_atom": 80}], "imaginary_modes_counted_as_real_per_cm": ["59i"]}, {"point": "saddle 1", "what": "Between the two ends of its descents, Zr6–O10 forms.", "unstable_mode_per_cm": "99i", "that_mode_mostly_changes": ["Zr6–O10"], "free_energy_at_25_C_kJ_per_mol": {"ωB97M-V": -53.3, "PBE0-D3(BJ)": -30.5, "r²SCAN-D4": -53.2, "LC-ωPBE-D3(BJ)": -49.4, "ωB97M-V in C-PCM": -90.5}, "energy_without_thermal_terms_by_ωB97M-V_kJ_per_mol": -124.9, "centre": "Zr6", "centre's_charge": 1.76, "centre's_neighbours": [{"atoms": "Zr6–O5", "group": "OH(Zr), which leaves", "length_ang": 2.189, "bond_order": 0.45, "charge": -0.82, "hydrogen_bonds_accepted": 0}, {"atoms": "Zr6–O7", "group": "OH", "length_ang": 1.977, "bond_order": 0.93, "charge": -0.83, "hydrogen_bonds_accepted": 0, "angle_from_the_leaving_atom": 161}, {"atoms": "Zr6–O8", "group": "OH", "length_ang": 2.087, "bond_order": 0.62, "charge": -0.86, "hydrogen_bonds_accepted": 1, "angle_from_the_leaving_atom": 82}, {"atoms": "Zr6–O9", "group": "OH", "length_ang": 1.99, "bond_order": 0.89, "charge": -0.85, "hydrogen_bonds_accepted": 0, "angle_from_the_leaving_atom": 96}, {"atoms": "Zr6–O10", "group": "OH(O)", "length_ang": 3.099, "bond_order": 0.07, "charge": -0.42, "hydrogen_bonds_accepted": 0, "angle_from_the_leaving_atom": 76}, {"atoms": "Zr6–O12", "group": "OH", "length_ang": 2.097, "bond_order": 0.61, "charge": -0.88, "hydrogen_bonds_accepted": 1, "angle_from_the_leaving_atom": 79}]}, {"point": "intermediate 1", "what": "an intermediate with the bond whole, and a new group other than water on the metal", "molecules": "Zr₂H₁₄O₁₂", "free_energy_at_25_C_kJ_per_mol": {"ωB97M-V": -75.5, "PBE0-D3(BJ)": -47.7, "r²SCAN-D4": -72.4, "LC-ωPBE-D3(BJ)": -71.2, "ωB97M-V in C-PCM": -120.2}, "energy_without_thermal_terms_by_ωB97M-V_kJ_per_mol": -140.7, "centre": "Zr6", "centre's_charge": 1.7, "centre's_neighbours": [{"atoms": "Zr6–O5", "group": "OH(Zr), which leaves", "length_ang": 2.217, "bond_order": 0.41, "charge": -0.83, "hydrogen_bonds_accepted": 0}, {"atoms": "Zr6–O7", "group": "OH", "length_ang": 1.972, "bond_order": 0.95, "charge": -0.82, "hydrogen_bonds_accepted": 0, "angle_from_the_leaving_atom": 171}, {"atoms": "Zr6–O8", "group": "OH", "length_ang": 2.093, "bond_order": 0.61, "charge": -0.86, "hydrogen_bonds_accepted": 1, "angle_from_the_leaving_atom": 83}, {"atoms": "Zr6–O9", "group": "OH", "length_ang": 2.105, "bond_order": 0.61, "charge": -0.89, "hydrogen_bonds_accepted": 1, "angle_from_the_leaving_atom": 84}, {"atoms": "Zr6–O11", "group": "OH(O)", "length_ang": 2.44, "bond_order": 0.23, "charge": -0.41, "hydrogen_bonds_accepted": 0, "angle_from_the_leaving_atom": 84}, {"atoms": "Zr6–O12", "group": "OH", "length_ang": 2.013, "bond_order": 0.83, "charge": -0.88, "hydrogen_bonds_accepted": 0, "angle_from_the_leaving_atom": 88}]}, {"point": "saddle 2", "what": "Between the two ends of its descents, H27 moves from O11 to O4.", "unstable_mode_per_cm": "283i", "that_mode_mostly_changes": ["O4–H27", "O11–H27"], "free_energy_at_25_C_kJ_per_mol": {"ωB97M-V": -75.3, "PBE0-D3(BJ)": -48.7, "r²SCAN-D4": -77.0, "LC-ωPBE-D3(BJ)": -71.4, "ωB97M-V in C-PCM": -120.8}, "energy_without_thermal_terms_by_ωB97M-V_kJ_per_mol": -138.6, "centre": "Zr6", "centre's_charge": 1.74, "centre's_neighbours": [{"atoms": "Zr6–O5", "group": "OH(Zr), which leaves", "length_ang": 2.148, "bond_order": 0.5, "charge": -0.83, "hydrogen_bonds_accepted": 0}, {"atoms": "Zr6–O7", "group": "OH", "length_ang": 1.99, "bond_order": 0.9, "charge": -0.84, "hydrogen_bonds_accepted": 0, "angle_from_the_leaving_atom": 156}, {"atoms": "Zr6–O9", "group": "OH", "length_ang": 1.999, "bond_order": 0.87, "charge": -0.86, "hydrogen_bonds_accepted": 0, "angle_from_the_leaving_atom": 98}, {"atoms": "Zr6–O11", "group": "OH(O)", "length_ang": 2.384, "bond_order": 0.27, "charge": -0.46, "hydrogen_bonds_accepted": 0, "angle_from_the_leaving_atom": 80}, {"atoms": "Zr6–O12", "group": "OH₂", "length_ang": 2.274, "bond_order": 0.35, "charge": -0.72, "hydrogen_bonds_accepted": 0, "angle_from_the_leaving_atom": 77}, {"atoms": "Zr6–O14", "group": "OH", "length_ang": 2.057, "bond_order": 0.7, "charge": -0.86, "hydrogen_bonds_accepted": 1, "angle_from_the_leaving_atom": 89}], "other_changing_bonds": [{"atoms": "O4–H27", "length_ang": 1.263, "bond_order": 0.37}, {"atoms": "O11–H27", "length_ang": 1.151, "bond_order": 0.47}], "other_imaginary_modes_counted_as_real_per_cm": ["57i"]}, {"point": "intermediate 2", "what": "an intermediate with the bond whole, and a new group other than water on the metal", "molecules": "Zr₂H₁₄O₁₂", "free_energy_at_25_C_kJ_per_mol": {"ωB97M-V": -104.7, "PBE0-D3(BJ)": -74.4, "r²SCAN-D4": -106.1, "LC-ωPBE-D3(BJ)": -97.4, "ωB97M-V in C-PCM": -150.1}, "energy_without_thermal_terms_by_ωB97M-V_kJ_per_mol": -169.7, "centre": "Zr6", "centre's_charge": 1.69, "centre's_neighbours": [{"atoms": "Zr6–O5", "group": "OH(Zr), which leaves", "length_ang": 2.176, "bond_order": 0.46, "charge": -0.83, "hydrogen_bonds_accepted": 0}, {"atoms": "Zr6–O3", "group": "OH₂", "length_ang": 2.35, "bond_order": 0.28, "charge": -0.7, "hydrogen_bonds_accepted": 0, "angle_from_the_leaving_atom": 83}, {"atoms": "Zr6–O7", "group": "OH₂", "length_ang": 2.316, "bond_order": 0.31, "charge": -0.73, "hydrogen_bonds_accepted": 0, "angle_from_the_leaving_atom": 78}, {"atoms": "Zr6–O9", "group": "OH", "length_ang": 2.041, "bond_order": 0.77, "charge": -0.9, "hydrogen_bonds_accepted": 0, "angle_from_the_leaving_atom": 96}, {"atoms": "Zr6–O10", "group": "OH(O)", "length_ang": 2.2, "bond_order": 0.39, "charge": -0.43, "hydrogen_bonds_accepted": 0, "angle_from_the_leaving_atom": 86}, {"atoms": "Zr6–O11", "group": "O(O)", "length_ang": 2.074, "bond_order": 0.64, "charge": -0.53, "hydrogen_bonds_accepted": 0, "angle_from_the_leaving_atom": 94}, {"atoms": "Zr6–O12", "group": "OH", "length_ang": 2.02, "bond_order": 0.82, "charge": -0.88, "hydrogen_bonds_accepted": 0, "angle_from_the_leaving_atom": 160}]}, {"point": "saddle 3", "what": "Between the two ends of its descents, Zr6–O10 forms, Zr6–O5 breaks and H25 moves from O10 to O5.", "unstable_mode_per_cm": "84i", "that_mode_mostly_changes": ["O5–Zr6"], "free_energy_at_25_C_kJ_per_mol": {"ωB97M-V": -50.9, "PBE0-D3(BJ)": -26.8, "r²SCAN-D4": -57.5, "LC-ωPBE-D3(BJ)": -43.8, "ωB97M-V in C-PCM": -95.1}, "energy_without_thermal_terms_by_ωB97M-V_kJ_per_mol": -116.4, "centre": "Zr6", "centre's_charge": 1.74, "centre's_neighbours": [{"atoms": "Zr6–O5", "group": "OH(Zr), which leaves", "length_ang": 2.906, "bond_order": 0.1, "charge": -0.84, "hydrogen_bonds_accepted": 1}, {"atoms": "Zr6–O7", "group": "OH", "length_ang": 2.051, "bond_order": 0.71, "charge": -0.82, "hydrogen_bonds_accepted": 1, "angle_from_the_leaving_atom": 73}, {"atoms": "Zr6–O9", "group": "OH", "length_ang": 2.003, "bond_order": 0.83, "charge": -0.88, "hydrogen_bonds_accepted": 0, "angle_from_the_leaving_atom": 76}, {"atoms": "Zr6–O10", "group": "OH(O)", "length_ang": 2.315, "bond_order": 0.27, "charge": -0.42, "hydrogen_bonds_accepted": 0, "angle_from_the_leaving_atom": 55}, {"atoms": "Zr6–O11", "group": "O(O)", "length_ang": 2.099, "bond_order": 0.55, "charge": -0.5, "hydrogen_bonds_accepted": 1, "angle_from_the_leaving_atom": 69}, {"atoms": "Zr6–O12", "group": "OH", "length_ang": 2.006, "bond_order": 0.87, "charge": -0.85, "hydrogen_bonds_accepted": 0, "angle_from_the_leaving_atom": 161}, {"atoms": "Zr6–O14", "group": "OH₂", "length_ang": 2.367, "bond_order": 0.27, "charge": -0.71, "hydrogen_bonds_accepted": 0, "angle_from_the_leaving_atom": 122}], "other_changing_bonds": [{"atoms": "O5–H25", "length_ang": 1.503, "bond_order": 0.19}, {"atoms": "O10–H25", "length_ang": 1.037, "bond_order": 0.63}], "other_imaginary_modes_counted_as_real_per_cm": ["54i", "7i"]}, {"point": "the products' complex", "molecules": "ZrH₉O₆⁺ + ZrH₅O₆⁻", "free_energy_at_25_C_kJ_per_mol": {"ωB97M-V": -72.4, "PBE0-D3(BJ)": -52.5, "r²SCAN-D4": -80.9, "LC-ωPBE-D3(BJ)": -67.0, "ωB97M-V in C-PCM": -109.8}, "energy_without_thermal_terms_by_ωB97M-V_kJ_per_mol": -133.5, "centre": "Zr6", "centre's_charge": 1.73, "centre's_neighbours": [{"atoms": "Zr6–O5", "group": "OH₂(Zr), which leaves", "length_ang": 4.323, "bond_order": 0, "charge": -0.73, "hydrogen_bonds_accepted": 0}, {"atoms": "Zr6–O7", "group": "OH₂", "length_ang": 2.388, "bond_order": 0.26, "charge": -0.71, "hydrogen_bonds_accepted": 0}, {"atoms": "Zr6–O9", "group": "OH", "length_ang": 2.057, "bond_order": 0.7, "charge": -0.83, "hydrogen_bonds_accepted": 1}, {"atoms": "Zr6–O10", "group": "O(O)", "length_ang": 2.084, "bond_order": 0.57, "charge": -0.52, "hydrogen_bonds_accepted": 1}, {"atoms": "Zr6–O11", "group": "O(O)", "length_ang": 2.122, "bond_order": 0.49, "charge": -0.54, "hydrogen_bonds_accepted": 1}, {"atoms": "Zr6–O12", "group": "OH", "length_ang": 2.024, "bond_order": 0.81, "charge": -0.89, "hydrogen_bonds_accepted": 0}, {"atoms": "Zr6–O14", "group": "OH", "length_ang": 2.017, "bond_order": 0.81, "charge": -0.89, "hydrogen_bonds_accepted": 0}]}], "barrier": {"at_25_C_kJ_per_mol": {"ωB97M-V": 53.8, "PBE0-D3(BJ)": 47.6, "r²SCAN-D4": 48.7, "LC-ωPBE-D3(BJ)": 53.6, "ωB97M-V in C-PCM": 55.0}, "range_over_the_methods_kJ_per_mol": 7.4, "that_range_as_percent_of_ωB97M-V's_barrier": 14, "by_ωB97M-V_it_runs": "from intermediate 2 to saddle 3", "its_parts_by_ωB97M-V_kJ_per_mol": {"energy_in_a_vacuum": 40.0, "the_continuum": 13.2, "zero_point_energy": 1.4, "thermal_enthalpy": -1.7, "minus_T_times_entropy": 0.8}, "the_same_rise_by_the_structures'_B3LYP-D4_kJ_per_mol": 40.9}, "rates": [{"celsius": 25, "barrier_by_ωB97M-V_kJ_per_mol": 53.8, "log10_of_the_rate_per_second_with_1_mol_per_L_of_etchant": {"ωB97M-V": 3.4, "PBE0-D3(BJ)": 4.4, "r²SCAN-D4": 4.3, "LC-ωPBE-D3(BJ)": 3.4, "ωB97M-V in C-PCM": 3.2}}, {"celsius": 80, "barrier_by_ωB97M-V_kJ_per_mol": 54.1, "log10_of_the_rate_per_second_with_1_mol_per_L_of_etchant": {"ωB97M-V": 4.9, "PBE0-D3(BJ)": 5.8, "r²SCAN-D4": 5.6, "LC-ωPBE-D3(BJ)": 4.9, "ωB97M-V in C-PCM": 4.7}}], "another_path": {"mechanism": "binding first: the metal takes a new group, beside its waters or in place of one, and the bond breaks afterwards", "points": ["the reactants' complex", {"point": "saddle 4", "what": "Between the two ends of its descents, Zr6–O11 forms.", "unstable_mode_per_cm": "87i", "that_mode_mostly_changes": ["Zr6–O11"], "free_energy_at_25_C_kJ_per_mol": {"ωB97M-V": -50.5, "PBE0-D3(BJ)": -30.8, "r²SCAN-D4": -54.5, "LC-ωPBE-D3(BJ)": -43.7, "ωB97M-V in C-PCM": -89.6}, "energy_without_thermal_terms_by_ωB97M-V_kJ_per_mol": -133.0, "centre": "Zr6", "centre's_charge": 1.74, "centre's_neighbours": [{"atoms": "Zr6–O5", "group": "O(Zr), which leaves", "length_ang": 1.987, "bond_order": 0.85, "charge": -0.82, "hydrogen_bonds_accepted": 0}, {"atoms": "Zr6–O1", "group": "OH₂", "length_ang": 2.312, "bond_order": 0.32, "charge": -0.73, "hydrogen_bonds_accepted": 0, "angle_from_the_leaving_atom": 80}, {"atoms": "Zr6–O8", "group": "OH", "length_ang": 2.021, "bond_order": 0.8, "charge": -0.89, "hydrogen_bonds_accepted": 0, "angle_from_the_leaving_atom": 141}, {"atoms": "Zr6–O9", "group": "OH", "length_ang": 1.995, "bond_order": 0.89, "charge": -0.85, "hydrogen_bonds_accepted": 0, "angle_from_the_leaving_atom": 112}, {"atoms": "Zr6–O11", "group": "OH(O)", "length_ang": 3.11, "bond_order": 0.07, "charge": -0.45, "hydrogen_bonds_accepted": 0, "angle_from_the_leaving_atom": 76}, {"atoms": "Zr6–O12", "group": "OH", "length_ang": 2.076, "bond_order": 0.66, "charge": -0.87, "hydrogen_bonds_accepted": 1, "angle_from_the_leaving_atom": 90}]}, {"point": "intermediate 3", "what": "an intermediate with the bond whole, and a new group other than water on the metal", "molecules": "Zr₂H₁₄O₁₂", "free_energy_at_25_C_kJ_per_mol": {"ωB97M-V": -73.2, "PBE0-D3(BJ)": -47.7, "r²SCAN-D4": -75.2, "LC-ωPBE-D3(BJ)": -66.1, "ωB97M-V in C-PCM": -112.7}, "energy_without_thermal_terms_by_ωB97M-V_kJ_per_mol": -146.4, "centre": "Zr6", "centre's_charge": 1.69, "centre's_neighbours": [{"atoms": "Zr6–O5", "group": "O(Zr), which leaves", "length_ang": 1.973, "bond_order": 0.92, "charge": -0.81, "hydrogen_bonds_accepted": 0}, {"atoms": "Zr6–O7", "group": "OH", "length_ang": 2.011, "bond_order": 0.84, "charge": -0.87, "hydrogen_bonds_accepted": 0, "angle_from_the_leaving_atom": 103}, {"atoms": "Zr6–O9", "group": "OH", "length_ang": 2.129, "bond_order": 0.54, "charge": -0.85, "hydrogen_bonds_accepted": 2, "angle_from_the_leaving_atom": 95}, {"atoms": "Zr6–O11", "group": "OH(O)", "length_ang": 2.414, "bond_order": 0.25, "charge": -0.41, "hydrogen_bonds_accepted": 0, "angle_from_the_leaving_atom": 86}, {"atoms": "Zr6–O12", "group": "OH", "length_ang": 2.02, "bond_order": 0.83, "charge": -0.87, "hydrogen_bonds_accepted": 0, "angle_from_the_leaving_atom": 100}, {"atoms": "Zr6–O14", "group": "OH₂", "length_ang": 2.374, "bond_order": 0.26, "charge": -0.71, "hydrogen_bonds_accepted": 0, "angle_from_the_leaving_atom": 163}]}, {"point": "saddle 5", "what": "Between the two ends of its descents, H19 moves from O11 to O8.", "unstable_mode_per_cm": "637i", "that_mode_mostly_changes": ["O11–H19", "O8–H19"], "free_energy_at_25_C_kJ_per_mol": {"ωB97M-V": -76.3, "PBE0-D3(BJ)": -53.0, "r²SCAN-D4": -82.5, "LC-ωPBE-D3(BJ)": -71.2, "ωB97M-V in C-PCM": -118.5}, "energy_without_thermal_terms_by_ωB97M-V_kJ_per_mol": -138.8, "note": "By ωB97M-V, with the thermal terms, it lies under a neighbouring minimum, and so is no barrier from that side.", "centre": "Zr6", "centre's_charge": 1.69, "centre's_neighbours": [{"atoms": "Zr6–O5", "group": "O(Zr), which leaves", "length_ang": 1.984, "bond_order": 0.91, "charge": -0.81, "hydrogen_bonds_accepted": 0}, {"atoms": "Zr6–O7", "group": "OH", "length_ang": 2.08, "bond_order": 0.66, "charge": -0.88, "hydrogen_bonds_accepted": 1, "angle_from_the_leaving_atom": 101}, {"atoms": "Zr6–O9", "group": "OH₂", "length_ang": 2.395, "bond_order": 0.25, "charge": -0.71, "hydrogen_bonds_accepted": 0, "angle_from_the_leaving_atom": 171}, {"atoms": "Zr6–O11", "group": "O(O)", "length_ang": 2.319, "bond_order": 0.33, "charge": -0.48, "hydrogen_bonds_accepted": 1, "angle_from_the_leaving_atom": 90}, {"atoms": "Zr6–O12", "group": "OH", "length_ang": 2.088, "bond_order": 0.63, "charge": -0.86, "hydrogen_bonds_accepted": 1, "angle_from_the_leaving_atom": 93}, {"atoms": "Zr6–O14", "group": "OH", "length_ang": 2.012, "bond_order": 0.84, "charge": -0.87, "hydrogen_bonds_accepted": 0, "angle_from_the_leaving_atom": 101}], "other_changing_bonds": [{"atoms": "O8–H19", "length_ang": 1.206, "bond_order": 0.42}, {"atoms": "O11–H19", "length_ang": 1.212, "bond_order": 0.41}]}, {"point": "intermediate 4", "what": "an intermediate with the bond whole, and a new group other than water on the metal", "molecules": "Zr₂H₁₄O₁₂", "free_energy_at_25_C_kJ_per_mol": {"ωB97M-V": -84.3, "PBE0-D3(BJ)": -54.3, "r²SCAN-D4": -87.1, "LC-ωPBE-D3(BJ)": -73.4, "ωB97M-V in C-PCM": -122.6}, "energy_without_thermal_terms_by_ωB97M-V_kJ_per_mol": -161.6, "centre": "Zr6", "centre's_charge": 1.65, "centre's_neighbours": [{"atoms": "Zr6–O5", "group": "O(Zr), which leaves", "length_ang": 1.987, "bond_order": 0.88, "charge": -0.82, "hydrogen_bonds_accepted": 0}, {"atoms": "Zr6–O7", "group": "OH₂", "length_ang": 2.379, "bond_order": 0.25, "charge": -0.72, "hydrogen_bonds_accepted": 0, "angle_from_the_leaving_atom": 173}, {"atoms": "Zr6–O9", "group": "OH", "length_ang": 2.098, "bond_order": 0.63, "charge": -0.87, "hydrogen_bonds_accepted": 1, "angle_from_the_leaving_atom": 95}, {"atoms": "Zr6–O10", "group": "O(O)", "length_ang": 2.107, "bond_order": 0.58, "charge": -0.55, "hydrogen_bonds_accepted": 0, "angle_from_the_leaving_atom": 94}, {"atoms": "Zr6–O11", "group": "OH(O)", "length_ang": 2.3, "bond_order": 0.29, "charge": -0.43, "hydrogen_bonds_accepted": 0, "angle_from_the_leaving_atom": 91}, {"atoms": "Zr6–O12", "group": "OH", "length_ang": 2.046, "bond_order": 0.77, "charge": -0.9, "hydrogen_bonds_accepted": 0, "angle_from_the_leaving_atom": 101}, {"atoms": "Zr6–O14", "group": "OH₂", "length_ang": 2.34, "bond_order": 0.29, "charge": -0.69, "hydrogen_bonds_accepted": 0, "angle_from_the_leaving_atom": 94}]}, {"point": "saddle 6", "what": "Between the two ends of its descents, Zr6–O11 goes from 2.28 to 2.09 Å, H19 moves from O11 to O8, H21 moves from O1 to O14 and H24 moves from O14 to O5.", "unstable_mode_per_cm": "1109i", "that_mode_mostly_changes": ["O5–H24", "O14–H24", "O1–H21", "O14–H21"], "free_energy_at_25_C_kJ_per_mol": {"ωB97M-V": -44.5, "PBE0-D3(BJ)": -32.8, "r²SCAN-D4": -64.6, "LC-ωPBE-D3(BJ)": -44.3, "ωB97M-V in C-PCM": -84.3}, "energy_without_thermal_terms_by_ωB97M-V_kJ_per_mol": -100.1, "centre": "Zr6", "centre's_charge": 1.74, "centre's_neighbours": [{"atoms": "Zr6–O5", "group": "O(Zr), which leaves", "length_ang": 2.004, "bond_order": 0.81, "charge": -0.84, "hydrogen_bonds_accepted": 1}, {"atoms": "Zr6–O7", "group": "OH₂", "length_ang": 2.375, "bond_order": 0.26, "charge": -0.71, "hydrogen_bonds_accepted": 0, "angle_from_the_leaving_atom": 173}, {"atoms": "Zr6–O9", "group": "OH", "length_ang": 2.063, "bond_order": 0.67, "charge": -0.87, "hydrogen_bonds_accepted": 1, "angle_from_the_leaving_atom": 92}, {"atoms": "Zr6–O10", "group": "O(O)", "length_ang": 2.07, "bond_order": 0.63, "charge": -0.53, "hydrogen_bonds_accepted": 0, "angle_from_the_leaving_atom": 98}, {"atoms": "Zr6–O11", "group": "OH(O)", "length_ang": 2.258, "bond_order": 0.31, "charge": -0.43, "hydrogen_bonds_accepted": 0, "angle_from_the_leaving_atom": 98}, {"atoms": "Zr6–O12", "group": "OH", "length_ang": 1.994, "bond_order": 0.89, "charge": -0.85, "hydrogen_bonds_accepted": 0, "angle_from_the_leaving_atom": 101}], "other_changing_bonds": [{"atoms": "O1–H21", "length_ang": 1.316, "bond_order": 0.33}, {"atoms": "O5–H24", "length_ang": 1.26, "bond_order": 0.36}, {"atoms": "O8–H19", "length_ang": 1.449, "bond_order": 0.23}, {"atoms": "O11–H19", "length_ang": 1.055, "bond_order": 0.6}, {"atoms": "O14–H21", "length_ang": 1.127, "bond_order": 0.51}, {"atoms": "O14–H24", "length_ang": 1.172, "bond_order": 0.46}]}, {"point": "intermediate 5", "what": "an intermediate with the bond whole, and a new group other than water on the metal", "molecules": "Zr₂H₁₄O₁₂", "free_energy_at_25_C_kJ_per_mol": {"ωB97M-V": -112.7, "PBE0-D3(BJ)": -83.6, "r²SCAN-D4": -114.6, "LC-ωPBE-D3(BJ)": -105.6, "ωB97M-V in C-PCM": -150.6}, "energy_without_thermal_terms_by_ωB97M-V_kJ_per_mol": -175.9, "centre": "Zr6", "centre's_charge": 1.68, "centre's_neighbours": [{"atoms": "Zr6–O5", "group": "OH(Zr), which leaves", "length_ang": 2.18, "bond_order": 0.45, "charge": -0.82, "hydrogen_bonds_accepted": 0}, {"atoms": "Zr6–O3", "group": "OH₂", "length_ang": 2.376, "bond_order": 0.26, "charge": -0.71, "hydrogen_bonds_accepted": 0, "angle_from_the_leaving_atom": 77}, {"atoms": "Zr6–O7", "group": "OH", "length_ang": 2.107, "bond_order": 0.6, "charge": -0.87, "hydrogen_bonds_accepted": 1, "angle_from_the_leaving_atom": 90}, {"atoms": "Zr6–O9", "group": "OH₂", "length_ang": 2.353, "bond_order": 0.28, "charge": -0.7, "hydrogen_bonds_accepted": 0, "angle_from_the_leaving_atom": 80}, {"atoms": "Zr6–O10", "group": "O(O)", "length_ang": 2.074, "bond_order": 0.61, "charge": -0.52, "hydrogen_bonds_accepted": 1, "angle_from_the_leaving_atom": 96}, {"atoms": "Zr6–O11", "group": "O(O)", "length_ang": 2.06, "bond_order": 0.66, "charge": -0.56, "hydrogen_bonds_accepted": 0, "angle_from_the_leaving_atom": 93}, {"atoms": "Zr6–O12", "group": "OH", "length_ang": 2.022, "bond_order": 0.82, "charge": -0.88, "hydrogen_bonds_accepted": 0, "angle_from_the_leaving_atom": 159}]}, {"point": "saddle 7", "what": "Between the two ends of its descents, Zr6–O5 breaks.", "unstable_mode_per_cm": "60i", "that_mode_mostly_changes": ["O5–Zr6"], "free_energy_at_25_C_kJ_per_mol": {"ωB97M-V": -52.1, "PBE0-D3(BJ)": -34.4, "r²SCAN-D4": -62.7, "LC-ωPBE-D3(BJ)": -47.4, "ωB97M-V in C-PCM": -81.1}, "energy_without_thermal_terms_by_ωB97M-V_kJ_per_mol": -123.3, "centre": "Zr6", "centre's_charge": 1.73, "centre's_neighbours": [{"atoms": "Zr6–O5", "group": "OH(Zr), which leaves", "length_ang": 3.29, "bond_order": 0.04, "charge": -0.84, "hydrogen_bonds_accepted": 1}, {"atoms": "Zr6–O7", "group": "OH₂", "length_ang": 2.261, "bond_order": 0.35, "charge": -0.74, "hydrogen_bonds_accepted": 0, "angle_from_the_leaving_atom": 80}, {"atoms": "Zr6–O9", "group": "OH₂", "length_ang": 2.296, "bond_order": 0.31, "charge": -0.74, "hydrogen_bonds_accepted": 0, "angle_from_the_leaving_atom": 51}, {"atoms": "Zr6–O10", "group": "O(O)", "length_ang": 2.022, "bond_order": 0.76, "charge": -0.53, "hydrogen_bonds_accepted": 0, "angle_from_the_leaving_atom": 177}, {"atoms": "Zr6–O11", "group": "O(O)", "length_ang": 2.04, "bond_order": 0.69, "charge": -0.56, "hydrogen_bonds_accepted": 0, "angle_from_the_leaving_atom": 140}, {"atoms": "Zr6–O12", "group": "OH", "length_ang": 2.015, "bond_order": 0.82, "charge": -0.88, "hydrogen_bonds_accepted": 0, "angle_from_the_leaving_atom": 72}, {"atoms": "Zr6–O14", "group": "OH", "length_ang": 2.072, "bond_order": 0.66, "charge": -0.86, "hydrogen_bonds_accepted": 1, "angle_from_the_leaving_atom": 85}]}, "the products' complex"], "barrier_at_25_C_kJ_per_mol": {"ωB97M-V": 60.6, "PBE0-D3(BJ)": 49.2, "r²SCAN-D4": 51.9, "LC-ωPBE-D3(BJ)": 58.2, "ωB97M-V in C-PCM": 69.4}}, "ways_into_side_wells": [{"from": "intermediate 5", "to": "an intermediate with the bond whole, and a new group other than water on the metal", "point": "saddle 8", "what": "Between the two ends of its descents, H25 moves from O13 to O14 and H27 moves from O14 to O5.", "unstable_mode_per_cm": "657i", "that_mode_mostly_changes": ["O5–H27", "O14–H27"], "free_energy_at_25_C_kJ_per_mol": {"ωB97M-V": -30.8, "PBE0-D3(BJ)": -20.7, "r²SCAN-D4": -51.9, "LC-ωPBE-D3(BJ)": -31.2, "ωB97M-V in C-PCM": -52.5}, "energy_without_thermal_terms_by_ωB97M-V_kJ_per_mol": -99.8, "centre": "Zr6", "centre's_charge": 1.74, "centre's_neighbours": [{"atoms": "Zr6–O5", "group": "OH(Zr), which leaves", "length_ang": 2.271, "bond_order": 0.34, "charge": -0.77, "hydrogen_bonds_accepted": 1}, {"atoms": "Zr6–O7", "group": "OH", "length_ang": 2.027, "bond_order": 0.8, "charge": -0.89, "hydrogen_bonds_accepted": 0, "angle_from_the_leaving_atom": 86}, {"atoms": "Zr6–O9", "group": "OH", "length_ang": 2.009, "bond_order": 0.86, "charge": -0.86, "hydrogen_bonds_accepted": 0, "angle_from_the_leaving_atom": 151}, {"atoms": "Zr6–O10", "group": "O(O)", "length_ang": 2.086, "bond_order": 0.55, "charge": -0.52, "hydrogen_bonds_accepted": 1, "angle_from_the_leaving_atom": 93}, {"atoms": "Zr6–O11", "group": "O(O)", "length_ang": 2.036, "bond_order": 0.71, "charge": -0.54, "hydrogen_bonds_accepted": 0, "angle_from_the_leaving_atom": 101}, {"atoms": "Zr6–O12", "group": "OH₂", "length_ang": 2.256, "bond_order": 0.35, "charge": -0.74, "hydrogen_bonds_accepted": 0, "angle_from_the_leaving_atom": 74}], "other_changing_bonds": [{"atoms": "O5–H27", "length_ang": 1.264, "bond_order": 0.37}, {"atoms": "O13–H25", "length_ang": 1.511, "bond_order": 0.2}, {"atoms": "O14–H25", "length_ang": 1.041, "bond_order": 0.63}, {"atoms": "O14–H27", "length_ang": 1.17, "bond_order": 0.46}]}, {"from": "an intermediate with the bond whole, and a new group other than water on the metal", "to": "intermediate 2", "point": "saddle 9", "what": "Between the two ends of its descents, Zr6–O11 goes from 2.09 to 2.29 Å, H24 moves from O14 to O11 and H27 moves from O5 to O14.", "unstable_mode_per_cm": "580i", "that_mode_mostly_changes": ["O5–H27", "O14–H27"], "free_energy_at_25_C_kJ_per_mol": {"ωB97M-V": -37.0, "PBE0-D3(BJ)": -24.6, "r²SCAN-D4": -55.3, "LC-ωPBE-D3(BJ)": -35.6, "ωB97M-V in C-PCM": -70.8}, "energy_without_thermal_terms_by_ωB97M-V_kJ_per_mol": -103.3, "centre": "Zr6", "centre's_charge": 1.73, "centre's_neighbours": [{"atoms": "Zr6–O5", "group": "OH(Zr), which leaves", "length_ang": 2.418, "bond_order": 0.25, "charge": -0.78, "hydrogen_bonds_accepted": 1}, {"atoms": "Zr6–O7", "group": "OH", "length_ang": 2.003, "bond_order": 0.88, "charge": -0.85, "hydrogen_bonds_accepted": 0, "angle_from_the_leaving_atom": 172}, {"atoms": "Zr6–O9", "group": "OH", "length_ang": 2.022, "bond_order": 0.8, "charge": -0.89, "hydrogen_bonds_accepted": 0, "angle_from_the_leaving_atom": 82}, {"atoms": "Zr6–O10", "group": "O(O)", "length_ang": 2.09, "bond_order": 0.55, "charge": -0.52, "hydrogen_bonds_accepted": 1, "angle_from_the_leaving_atom": 85}, {"atoms": "Zr6–O11", "group": "O(O)", "length_ang": 2.118, "bond_order": 0.53, "charge": -0.55, "hydrogen_bonds_accepted": 1, "angle_from_the_leaving_atom": 84}, {"atoms": "Zr6–O12", "group": "OH", "length_ang": 2.092, "bond_order": 0.61, "charge": -0.86, "hydrogen_bonds_accepted": 1, "angle_from_the_leaving_atom": 78}], "other_changing_bonds": [{"atoms": "O5–H27", "length_ang": 1.283, "bond_order": 0.35}, {"atoms": "O14–H27", "length_ang": 1.154, "bond_order": 0.47}]}], "net_reaction": {"about": "That bond's reaction with the neutral reagent, between separate molecules in the continuum with no explicit water, each at 1 mol/L but for water, which is pure. Against eight measured equilibria, ωB97M-V's net reactions are 28 kJ/mol (109%) too favourable for the four in which HF replaces a borate's OH, and 6 (47%) off on average for the rest.", "smiles": "OO + [OH][Zr]([OH])([OH])[O][Zr]([OH])([OH])[OH] >> O[O][Zr]([OH])([OH])[OH] + [OH][Zr]([OH])([OH])[OH]", "free_energy_at_25_C_kJ_per_mol": {"ωB97M-V": 1.4, "PBE0-D3(BJ)": 6.0, "r²SCAN-D4": -2.0, "LC-ωPBE-D3(BJ)": 5.1, "CCSD(T)": 5.0, "ωB97M-V in C-PCM": -3.9}, "energy_without_thermal_terms_by_ωB97M-V_kJ_per_mol": 17.3}, "other_saddles_or_held_points": {"about": "These are the structures' own B3LYP-D4 energies, with no thermal terms, above the reactants' complex. None is on the paths above.", "list": [{"between": ["the products' complex", "an intermediate with the bond whole, and a new group other than water on the metal"], "is_a_saddle": true, "energy_kJ_per_mol": 23.5, "changing_bonds_ang": ["Zr–O 2.40", "O–Zr 2.73"]}, {"between": ["an intermediate with the bond whole, and a new group other than water on the metal", "an intermediate with the bond whole, and a new group other than water on the metal"], "is_a_saddle": true, "energy_kJ_per_mol": 31.1, "changing_bonds_ang": ["O–H 1.20", "O–Zr 2.61", "O–H 1.21"]}, {"between": ["intermediate 2", "an intermediate with the bond whole, and a new group other than water on the metal"], "is_a_saddle": true, "energy_kJ_per_mol": 40.5, "changing_bonds_ang": ["O–H 1.26", "O–H 1.44", "O–H 1.06", "O–H 1.18"]}, {"between": ["the products' complex", "an intermediate with the bond whole, and a new group other than water on the metal"], "is_a_saddle": true, "energy_kJ_per_mol": 49.1, "changing_bonds_ang": ["O–Zr 2.88"]}, {"between": ["intermediate 3", "intermediate 1"], "is_a_saddle": true, "energy_kJ_per_mol": 52.9, "changing_bonds_ang": ["O–H 1.29", "O–H 1.33", "O–H 1.13", "O–H 1.14"]}]}, "starts_in_the_search": 7717, "series": ["M(OH)₃–OM(OH)₃, in which what changes is the element M", "Zr(OH)₃–OZr(OH)₃ with each etchant"], "structures_ang": {"the separate cluster": ["O -2.193 0.197 0.410", "Zr -0.830 1.626 0.613", "O -0.705 2.315 2.484", "O -1.152 3.175 -0.607", "O 0.803 0.642 0.095", "Zr 1.154 -1.198 -0.498", "O -0.678 -2.026 -0.481", "O 2.355 -2.143 0.782", "O 2.017 -1.304 -2.283", "H -1.859 -0.671 0.086", "H -0.730 1.782 3.292", "H -1.416 3.128 -1.537", "H -1.011 -2.685 -1.108", "H 2.250 -2.194 1.743", "H 1.997 -0.644 -2.992"], "the reactants' complex": ["O -1.034 1.275 -3.364", "Zr -1.125 0.286 -1.630", "O 1.178 0.411 -1.828", "O -3.101 0.296 -1.359", "O -0.625 -0.261 0.403", "Zr 0.901 0.201 1.884", "O 2.358 0.139 0.486", "O 0.341 -1.691 2.496", "O 1.921 0.592 3.519", "O -1.268 -3.092 0.096", "O 0.045 -3.494 0.549", "O -0.115 2.003 1.858", "O -0.959 -1.686 -2.161", "O -0.876 2.318 -0.608", "H -0.374 1.807 -3.827", "H 1.718 0.331 -0.983", "H -3.806 0.905 -1.614", "H 3.269 0.435 0.626", "H -0.573 2.302 0.359", "H 2.182 0.712 4.438", "H -1.035 -1.130 0.574", "H -1.089 -2.665 -0.795", "H 0.696 -2.031 3.330", "H 0.206 -2.856 1.308", "H -0.251 -2.021 -2.730", "H 0.240 2.751 2.361", "H 1.543 1.156 -2.328", "H -0.365 3.005 -1.061"], "saddle 1": ["O 2.572 1.608 1.201", "Zr 0.904 2.005 0.169", "O 1.742 2.856 -1.448", "O -0.425 0.851 1.668", "O 0.823 0.009 -0.697", "Zr 0.484 -2.107 -0.248", "O -0.428 -3.787 0.256", "O 0.656 -1.420 1.716", "O 2.273 -2.749 -0.839", "O -2.240 -0.758 0.355", "O -2.455 -0.228 -0.971", "O -0.719 -1.848 -1.945", "O 0.273 3.627 1.165", "O -1.114 2.111 -0.988", "H 3.102 0.799 1.182", "H 1.285 3.259 -2.199", "H -0.619 1.281 2.514", "H -1.248 -4.256 0.450", "H 0.406 -2.024 2.430", "H 2.531 -3.680 -0.899", "H -1.717 2.825 -0.727", "H -1.829 -0.835 -1.505", "H -1.718 -0.050 0.807", "H -1.136 -2.651 -2.292", "H 0.762 0.110 -1.661", "H -0.516 3.835 1.682", "H -1.660 1.281 -1.031", "H 0.013 -0.065 1.856"], "intermediate 1": ["O -1.059 -1.622 1.282", "Zr 0.625 -0.579 1.772", "O 1.956 -2.054 1.622", "O -0.522 1.395 1.780", "O 0.891 0.129 -0.247", "Zr -0.391 0.619 -1.987", "O -1.693 0.799 -3.456", "O -1.506 1.652 -0.548", "O 0.391 -1.158 -2.801", "O -1.648 -2.389 -1.788", "O -1.846 -1.131 -1.108", "O 0.977 1.990 -2.537", "O 0.429 -0.461 3.759", "O 2.448 0.873 2.072", "H -1.783 -1.799 1.900", "H 2.917 -2.136 1.682", "H -1.188 1.507 2.474", "H -2.423 0.654 -4.066", "H -2.473 1.614 -0.568", "H 1.211 -1.501 -2.416", "H 2.507 1.332 2.925", "H -0.801 -2.165 -2.289", "H 2.576 1.556 1.392", "H 1.795 -0.048 -0.552", "H 0.187 0.256 4.359", "H 0.982 2.451 -3.387", "H -1.573 -1.342 -0.143", "H -0.985 1.560 0.876"], "saddle 2": ["O 2.534 -0.780 2.205", "Zr 0.765 0.168 1.932", "O 1.231 2.085 1.325", "O -1.330 0.509 1.462", "O 1.027 -0.241 -0.236", "Zr -0.001 0.210 -2.067", "O -1.415 1.012 -3.216", "O -0.163 -1.971 1.841", "O 1.611 0.613 -3.179", "O -1.778 -1.859 -0.406", "O -1.841 -0.437 -0.696", "O -0.048 2.193 -0.955", "O 0.440 0.495 3.847", "O -0.152 -1.807 -2.441", "H 2.988 -1.385 1.603", "H 1.074 2.820 1.937", "H -1.974 0.204 2.117", "H -0.863 2.714 -0.907", "H -0.759 -2.047 1.052", "H 1.686 1.092 -4.016", "H -0.432 -2.146 -3.304", "H -1.199 -2.155 -1.170", "H 0.423 2.266 -0.062", "H 1.614 -1.003 -0.360", "H 0.031 0.712 4.690", "H -2.289 1.410 -3.115", "H -1.651 0.029 0.339", "H 0.469 -2.704 1.780"], "intermediate 2": ["O 1.878 0.701 -1.143", "Zr -0.079 0.572 -1.983", "O -2.158 -1.060 2.175", "O -0.370 -1.462 -1.948", "O -0.603 0.503 0.152", "Zr 0.113 -0.501 1.945", "O -0.233 -2.285 0.509", "O 0.745 0.657 -3.822", "O -0.616 0.869 3.271", "O 2.106 -0.440 1.014", "O 1.868 0.602 2.023", "O 0.615 -1.983 3.223", "O -1.923 1.203 -2.494", "O 0.178 2.897 -1.650", "H 2.656 0.689 -1.717", "H -2.575 -0.827 3.020", "H -0.038 -2.042 -2.647", "H -0.269 -2.043 -0.475", "H -1.407 1.017 0.324", "H 0.845 3.160 -0.995", "H 2.068 0.073 0.057", "H 0.391 -3.021 0.595", "H 0.618 -2.939 3.084", "H -0.611 3.430 -1.462", "H -0.067 1.621 3.535", "H -2.379 2.054 -2.473", "H -2.408 -1.981 1.993", "H 1.659 0.537 -4.111"], "saddle 3": ["O -3.635 -1.270 0.180", "Zr -1.767 -1.817 -0.303", "O -1.692 -3.728 0.369", "O -2.119 -2.202 -2.243", "O -1.044 0.179 -0.528", "Zr 1.275 1.702 0.338", "O 0.702 0.524 1.916", "O 0.504 -2.147 -0.656", "O -0.182 3.071 0.227", "O 0.939 0.912 -1.812", "O 1.831 0.133 -0.941", "O 2.708 2.456 1.522", "O -1.052 -1.362 1.839", "O 2.548 2.998 -1.179", "H -4.006 -0.959 1.017", "H -1.119 -4.143 1.027", "H 2.160 3.111 -2.062", "H -0.353 -0.628 1.915", "H 0.957 -2.766 -0.064", "H -0.852 3.131 -0.469", "H 2.833 3.883 -0.897", "H 1.131 0.622 2.778", "H 3.328 3.166 1.308", "H -1.741 0.850 -0.548", "H 0.012 0.538 -1.536", "H -0.751 -2.103 2.384", "H -1.697 -2.817 -2.857", "H 1.083 -1.336 -0.729"], "the products' complex": ["O 4.112 0.339 0.215", "Zr 2.613 -0.170 -1.015", "O 3.459 -1.791 -1.835", "O 0.719 -1.054 -1.864", "O 1.752 -1.200 0.820", "Zr -2.381 0.048 0.598", "O -3.089 0.474 2.838", "O 1.116 1.380 -0.342", "O -1.704 -0.471 -1.273", "O -0.637 -0.604 1.534", "O -0.634 0.885 1.464", "O -3.855 -1.324 0.801", "O 2.971 1.146 -2.485", "O -3.184 1.830 0.101", "H 4.313 0.029 1.109", "H 3.089 -2.437 -2.452", "H 0.722 -1.990 -2.111", "H -2.708 1.263 3.257", "H 0.407 1.203 0.378", "H -2.160 -0.170 -2.073", "H -2.813 2.717 0.204", "H -4.046 0.529 2.993", "H -4.301 -1.668 1.586", "H 2.285 -1.162 1.629", "H -0.242 -0.812 -1.612", "H 2.704 2.073 -2.546", "H 0.789 -1.007 1.095", "H 0.703 1.940 -1.016"], "saddle 4": ["O 1.356 1.104 2.142", "Zr 0.037 0.963 -1.194", "O -1.265 2.249 -2.055", "O 1.331 -0.660 -1.309", "O -0.835 0.579 0.527", "Zr -0.514 -0.245 2.307", "O -1.320 -0.699 -2.153", "O 0.765 -1.492 3.251", "O -1.349 0.823 3.770", "O -1.016 -2.671 -0.252", "O 0.313 -2.454 0.279", "O -2.015 -1.628 1.931", "O 1.121 1.342 -3.274", "O 1.383 2.214 -0.242", "H 2.220 0.806 2.463", "H 0.714 -1.779 -0.363", "H 1.570 -1.081 -2.146", "H -2.257 -0.467 -2.251", "H 1.499 -1.995 2.873", "H -1.984 1.540 3.627", "H 1.495 1.576 1.261", "H -1.482 2.366 -2.989", "H -1.565 -2.335 0.527", "H -2.205 -2.317 2.586", "H 1.036 2.203 -3.715", "H 2.039 1.056 -3.407", "H -1.293 -1.486 -1.548", "H 2.220 2.486 -0.646"], "intermediate 3": ["O -1.390 -0.349 -1.483", "Zr 0.350 1.238 -1.641", "O 0.571 0.566 -3.536", "O 1.688 2.747 -1.863", "O 1.397 -0.056 -0.565", "Zr 1.231 -1.243 1.002", "O 2.103 -2.942 0.371", "O -0.571 2.093 0.045", "O -0.761 -1.856 0.566", "O -1.533 -0.016 2.222", "O -0.204 0.463 1.930", "O 2.714 -0.519 2.166", "O -1.435 2.410 -2.655", "O 0.562 -2.207 3.067", "H -1.234 -0.989 -0.720", "H -0.041 0.438 -4.272", "H 1.925 3.351 -1.146", "H -1.548 -0.823 1.626", "H -0.374 1.183 1.190", "H -1.053 -2.775 0.641", "H -2.279 0.015 -1.354", "H 1.760 -3.541 -0.306", "H 2.825 -0.440 3.122", "H -0.367 -2.052 3.306", "H -1.761 2.080 -3.508", "H -2.224 2.640 -2.138", "H 1.080 -1.956 3.849", "H -1.428 2.539 0.082"], "saddle 5": ["O -2.117 -3.266 -0.614", "Zr -0.550 -1.947 0.562", "O 0.405 -3.701 0.754", "O 0.209 -1.730 -1.613", "O 0.837 -0.592 0.961", "Zr 1.431 1.175 0.282", "O 0.795 2.422 1.820", "O -1.934 -0.429 -0.203", "O 1.836 3.293 -0.759", "O -1.454 2.576 0.534", "O -0.745 1.669 -0.348", "O 1.477 0.533 -1.704", "O -1.573 -2.012 2.297", "O 3.390 1.136 0.738", "H -2.271 -4.173 -0.305", "H 0.334 -4.592 0.388", "H -0.437 -1.819 -2.330", "H -0.747 2.714 1.229", "H -1.382 0.640 -0.279", "H 1.226 4.005 -0.506", "H -2.994 -2.883 -0.779", "H 1.264 3.228 2.077", "H 1.285 1.087 -2.473", "H 0.695 -0.848 -1.757", "H -2.104 -1.305 2.687", "H 1.857 3.301 -1.730", "H 4.054 1.831 0.831", "H -2.788 -0.315 0.238"], "intermediate 4": ["O 0.336 2.967 -1.980", "Zr 0.680 0.994 -1.666", "O 2.672 1.114 -2.044", "O 0.042 0.918 -3.962", "O 0.663 0.840 0.306", "Zr -0.204 -0.322 1.665", "O -1.187 -1.930 3.117", "O 0.563 -1.079 -1.998", "O -2.145 -0.030 0.925", "O 0.822 -2.062 1.068", "O -0.335 -2.069 0.174", "O -0.628 1.052 3.120", "O -1.669 0.809 -1.501", "O 1.714 -0.471 2.998", "H -0.230 3.440 -2.604", "H 3.279 0.363 -1.985", "H 0.225 1.712 -4.489", "H 0.340 0.166 -4.498", "H 0.033 -1.737 -0.734", "H -2.668 0.638 1.392", "H -0.626 -2.656 3.435", "H -1.667 -1.602 3.895", "H -0.209 1.153 3.985", "H 1.744 -0.121 3.902", "H -2.091 0.215 -2.140", "H -1.935 0.472 -0.581", "H 2.272 -1.264 2.990", "H 0.208 -1.509 -2.788"], "saddle 6": ["O 0.217 2.473 -1.896", "Zr 0.849 0.391 -1.745", "O 2.780 0.958 -1.829", "O 0.492 0.059 -3.705", "O 0.507 0.668 0.355", "Zr -0.162 -0.559 1.791", "O -1.208 -2.042 3.323", "O 1.272 -1.625 -1.323", "O -2.009 -0.722 0.887", "O 1.445 -1.865 1.813", "O 0.507 -2.514 0.879", "O -0.075 0.648 3.375", "O -1.440 -0.055 -1.593", "O 0.007 3.027 0.445", "H -0.547 2.691 -2.449", "H 3.124 1.838 -2.035", "H -0.313 -0.182 -4.180", "H -0.681 -2.311 4.094", "H 0.865 -2.236 -0.073", "H -2.552 -1.521 0.958", "H 0.067 2.947 -0.677", "H -1.572 -2.865 2.958", "H -0.424 0.643 4.276", "H 0.271 1.890 0.550", "H -1.830 -0.668 -2.234", "H -1.748 -0.346 -0.678", "H 0.767 3.548 0.748", "H 1.391 -2.270 -2.035"], "intermediate 5": ["O 1.971 0.536 -1.379", "Zr -0.161 1.216 -1.933", "O -2.020 -1.054 1.752", "O -0.576 -1.037 -2.006", "O -0.463 0.730 0.167", "Zr 0.327 -0.717 1.593", "O 0.123 -2.243 0.155", "O 0.521 0.967 -3.817", "O -0.469 0.941 3.061", "O 2.285 -0.652 0.913", "O 2.027 0.398 1.924", "O 0.383 -1.939 3.203", "O -2.084 1.611 -2.331", "O 0.359 3.118 -1.564", "H 2.496 0.093 -2.062", "H -2.296 -1.935 2.052", "H -0.234 -1.520 -2.772", "H -0.318 -1.572 -1.172", "H -0.963 1.444 0.592", "H 0.170 1.302 3.696", "H 2.158 0.061 -0.502", "H 0.944 -2.687 -0.101", "H 0.059 -1.799 4.102", "H 1.195 3.511 -1.279", "H -1.264 0.723 3.575", "H -2.810 1.048 -2.630", "H -2.522 -0.881 0.939", "H 1.160 0.336 -4.174"], "saddle 7": ["O -3.522 -0.477 -0.374", "Zr -1.605 -1.063 -0.502", "O -1.972 -2.998 -0.929", "O -1.597 -0.954 -2.850", "O -0.751 0.789 -0.820", "Zr 1.976 1.371 0.926", "O 0.844 0.050 2.371", "O 0.584 -1.748 -0.723", "O -0.091 2.354 1.105", "O 3.711 1.677 1.918", "O 2.657 2.637 2.374", "O 2.136 2.375 -0.813", "O -1.275 -1.101 1.534", "O 2.675 -0.398 0.102", "H -3.852 0.414 -0.195", "H -1.610 -3.590 -1.601", "H -1.707 -0.089 -3.276", "H 1.392 -0.652 2.756", "H 0.769 -2.692 -0.609", "H -0.129 3.299 0.889", "H 3.304 -0.985 0.545", "H -0.021 -0.408 2.057", "H 1.577 3.118 -1.078", "H -0.179 1.039 -1.559", "H -0.543 1.858 0.343", "H -2.011 -1.009 2.156", "H -2.166 -1.572 -3.337", "H 1.405 -1.245 -0.410"], "saddle 8": ["O 1.591 1.449 -1.265", "Zr 1.106 1.343 0.930", "O 2.818 2.252 1.388", "O 1.754 -0.659 0.788", "O -0.880 0.281 0.055", "Zr -1.205 -1.025 -1.774", "O -3.142 -0.434 -1.675", "O -0.053 2.975 0.817", "O -1.577 -2.804 -2.628", "O 0.495 -0.300 -2.742", "O -0.769 0.290 -3.266", "O 0.132 -2.197 -0.386", "O 0.429 0.777 2.838", "O -1.454 -0.752 2.167", "H 2.526 1.535 -1.508", "H 3.688 1.852 1.530", "H 0.842 -1.623 0.106", "H 2.037 -1.071 1.618", "H -1.517 1.009 -0.032", "H -1.079 -3.626 -2.519", "H 1.171 0.754 -1.899", "H -3.499 0.456 -1.798", "H 0.582 -2.968 -0.761", "H -1.189 -1.687 2.182", "H -0.699 -0.207 2.634", "H 0.128 1.487 3.426", "H -1.262 -0.333 1.092", "H -0.975 3.226 0.682"], "saddle 9": ["O 0.819 -1.833 1.418", "Zr 0.640 -1.738 -0.813", "O 2.135 -3.024 -0.913", "O 2.006 0.051 -0.539", "O -0.906 -0.178 -0.132", "Zr -0.842 1.703 1.386", "O -0.881 3.085 2.835", "O -0.888 -3.003 -1.005", "O -2.806 1.799 0.917", "O 0.986 2.140 0.471", "O -0.125 2.754 -0.307", "O -0.248 0.114 2.611", "O 0.595 -0.951 -2.724", "O -0.942 1.131 -2.160", "H 1.672 -2.073 1.810", "H 2.868 -3.404 -0.412", "H 2.536 0.288 -1.315", "H 1.590 0.922 -0.186", "H -1.735 -0.642 0.070", "H -3.224 1.755 0.047", "H 0.418 -1.054 1.974", "H -0.166 3.325 3.441", "H -0.021 0.262 3.540", "H -0.473 1.883 -1.671", "H -0.259 0.552 -2.611", "H 0.175 -1.485 -3.416", "H -1.089 0.474 -1.222", "H -1.839 -2.852 -1.094"]}, "run_times": ["search by a learned potential (OrbMol-v2) plus a model of solvation (28 atoms): 816 s on 32 vCPUs (Intel Xeon).", "convergence of saddles, with the descents to their ends, by B3LYP-D4 in C-PCM water, in PySCF, 28 runs (28 atoms): 376 to 2,665 s each on 16 vCPUs (AMD EPYC, Intel Xeon).", "relaxation of the lowest candidates by B3LYP-D4 in C-PCM water, in PySCF, 20 runs (28 atoms): 49 to 1,091 s each on 16 vCPUs (AMD EPYC, Intel Xeon).", "search by a learned potential (OrbMol-v2) plus a model of solvation, 5 runs (13 to 28 atoms): 121 to 3,552 s each on 16 vCPUs (AMD EPYC).", "vibrations by B3LYP-D4 in C-PCM water, in PySCF, 22 runs (28 atoms): 804 to 1,416 s each on 32 vCPUs (AMD EPYC, Intel Xeon).", "def2-TZVPD single points in PySCF, in four functionals in SMD water, and in ωB97M-V also in C-PCM and a vacuum, 37 runs (28 atoms): 798 to 1,440 s each on 8 vCPUs (AMD EPYC, Intel Xeon).", "relaxation of the lowest candidates by B3LYP-D4 in C-PCM water, in PySCF (15 atoms): 233 s on 8 vCPUs (AMD EPYC).", "vibrations by B3LYP-D4 in C-PCM water, in PySCF (15 atoms): 340 s on 16 vCPUs (AMD EPYC).", "relaxation of the lowest candidates by B3LYP-D4 in C-PCM water, in PySCF, 4 runs (4 to 13 atoms): 19 to 367 s each on 4 vCPUs (AMD EPYC).", "vibrations by B3LYP-D4 in C-PCM water, in PySCF, 4 runs (4 to 13 atoms): 13 to 231 s each on 4 vCPUs (AMD EPYC, Intel Xeon).", "search by a learned potential (OrbMol-v2) plus a model of solvation, 3 runs (4 to 10 atoms): 60 to 387 s each on 4 vCPUs (AMD EPYC).", "def2-TZVPD single points in PySCF, in four functionals in SMD water, and in ωB97M-V also in C-PCM and a vacuum, 5 runs (4 to 15 atoms): 22 to 511 s each on 4 vCPUs (AMD EPYC, Intel Xeon)."]}